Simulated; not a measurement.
{"title": "an adsorbed TaO taking Cl from the terrace, and leaving as TaOCl, on Ta(110) with 4 Cl on the cell's terrace", "sort": "a metal adatom's uptake of a ligand, and its desorption", "process": "chemical etching, by neutral molecules or atoms in a vacuum, with no ions, light or solvent", "equation": "*TaO + *Cl → TaOCl(g)", "notation": "A star marks an atom or group that is bound to the metal, and (g) one molecule in the gas. The adatom is written with every ligand that touches it, whether or not that also touches the terrace.", "surface": "Ta(110), with one Ta adatom as *TaO, and 4 further Cl on the terrace in each cell (3.3 per nm²). A learned potential relaxed 240 arrangements, and DFT 3 of the lowest that have just those ligands on the adatom, a further Cl near it and a whole terrace. The lowest that kept those ligands and the terrace in DFT began the search for paths. But the energies count from a form that r²SCAN+rVV10 puts about 0.17 eV lower. It came from a later check, which compared the minima that DFT had already met with any new ones that a learned potential proposed and DFT relaxed, with the further Cl at any distance. Another may be lower still.", "series": [{"series": "A metal's adatom takes a ligand from the terrace and desorbs (the element that it takes: Cl; the atoms of that element that it already has: 0; its other ligands, which are O atoms: 1; the atoms of that element on the cell's terrace: 4)", "what_changes": "the metal and its face", "here": "Ta on Ta(110)"}, {"series": "A metal's adatom takes a ligand from the terrace and desorbs (the metal and its face: Ta on Ta(110); the atoms of that element that it already has: 0; its other ligands, which are O atoms: 1; the atoms of that element on the cell's terrace: 4)", "what_changes": "the element that it takes", "here": "Cl"}, {"series": "A metal's adatom takes a ligand from the terrace and desorbs (the metal and its face: Ta on Ta(110); the element that it takes: Cl; its other ligands, which are O atoms: 1; the atoms of that element on the cell's terrace: 4)", "what_changes": "the atoms of that element that it already has", "here": 0}, {"series": "A metal's adatom takes a ligand from the terrace and desorbs (the metal and its face: Ta on Ta(110); the element that it takes: Cl; the atoms of that element that it already has: 0; its other ligands, which are O atoms: 1)", "what_changes": "the atoms of that element on the cell's terrace", "here": 4}], "method": {"slab": "The slab was cut from the bulk crystal, with 4 atomic layers. The lowest 2 are held at the bulk's places. For this record DFT relaxed all but the 32 held atoms of the slab's 70 (Ta₆₅OCl₄), in a periodic cell of 11.41 by 11.41 Å at 109° (1.23 nm²) that is 22.5 Å high.", "dft": "Plane-wave PAW DFT, with a cutoff of 540 eV (around which the plane waves fade out), a 3×3 mesh of k-points shifted from Γ by 0.5 and 0.5 of a step, Gaussian smearing of 0.2 eV and a dipole correction. Each gas is one molecule in a box, at the same cutoff. Structures were converged on r²SCAN+rVV10's own forces, to 0.03 eV/Å unless a doubt says otherwise, by our optimiser, in which a learned potential only chooses the next point. Each energy is then a single point with a search for lower electronic states, magnetic ones included. The values in rev-vdW-DF2 and RPBE are such single points on r²SCAN+rVV10's structures, and not those methods' own minima or saddles. RPBE has no dispersion term, so can put a state that dispersion binds, as it does a large adsorbed molecule, far too high.", "search": "Paths were searched with the potential PET-MAD (PET-MAD-S 1.6, learned from r²SCAN without spin), with D3(BJ) added. From 2 choices of reacting atoms it relaxed 382 poses with the bonds half made, tried to climb from 10 of them to saddles, and drove the bonds from 40 other starts, and found 41 paths, repeats included. The choices were of these sorts: with Cl pulled along the terrace; with Cl pulled off the terrace. 4 of the lowest paths were then tried in DFT. Each saddle has a negative curvature in DFT, and was followed down on both sides. A lower path, or another reaction altogether, may exist. Beside those counts, a second search from 46 new starts, with another learned potential, offered DFT one further path. A further search with the first potential set a terrace's Cl down all around the group, and pulled it in from 8 places where it came to rest. That gave no path, or none that looked clearly better, for DFT to follow. The path from those searches leaves out a move of over 1 Å on the terrace. So a learned potential tried 260 hops, turns and uptakes, in search of a whole route, with any minima that the terrace's symmetry or an exchange of like atoms relates taken as one. DFT sized 1 route, by a few steps of relaxation at new minima, and across the proposed modes of new saddles. The record gives the best that DFT then followed, with each saddle converged and followed down on both sides. Not every saddle's vibrations were calculated, and at those without, only a few directions were tested for a second negative curvature.", "zero_point_terms": "They are harmonic, from the vibrations of 8 atoms at and around the reacting bonds, with all the others held.", "warnings": "The optimiser's points go through the program's interface for dynamics, which can warn of a trajectory's energy whenever the search jumps to an unrelated structure. A real change of electronic state at a given structure shows against its single point, and is then listed as a doubt."}, "known_errors": ["This sort of step hasn't been checked against measurements. In a related check of 14 measured bonds of H, O, Cl and I atoms to metals, r²SCAN+rVV10 overbound by a mean 12% (28% in the four with a halogen), where RPBE erred by 5%.", "In 25 such steps whose site and path were searched again, from other seeds and harder, the barrier moved by a mean 0.09 eV (16%). It fell by 0.1 to 0.2 eV in four, and rose by 0.1 to 0.5 eV in six. ", "Energies are electronic ones, extrapolated to no smearing, with no zero-point, thermal or entropy terms and no spin–orbit coupling. They hold for this slab and coverage, and the slab's size wasn't varied for this case.", "The adatom stands for one that a step edge, an ion or earlier etching has supplied, and the cost of making it isn't included. Real metals often etch through a thicker reacted layer, or as dimers and trimers, which weren't calculated."], "doubts": ["The leaving molecule has an open shell, for which semilocal DFT without spin–orbit coupling is less sure. That bears only on the energies to the gas.", "Some of these results are doubtful; see the notes after them."], "reacting_bonds": {"mechanism_searched": "The adatom binds one more Cl, which may also stay bound to the terrace. The path ends at the adsorbed TaOCl, if that has a minimum, and the desorption is then given only as an energy.", "bonds_to_form": ["Ta65–Cl69"], "bonds_free_to_break_or_stay": ["Ta51–Cl69", "Ta62–Cl69", "Ta63–Cl69"]}, "outcome": "4 saddles were found on the path. The step's largest rise is from the surface before the step to the products apart. At the path's end the new ligand is on 2 terrace atoms.", "values": [{"quantity": "barrier", "definition": "The energy of saddle 4 less that of the surface before the step. It's the path's largest rise from a minimum to a later saddle.", "eV": {"r²SCAN+rVV10": 0.5, "rev-vdW-DF2": 0.39, "RPBE": 0.43}, "agreement": "The slab's 2 methods with dispersion span 0.11 eV, or 22% of r²SCAN+rVV10's value.", "zero_point_term_to_add_eV": {"r²SCAN+rVV10": -0.01}}, {"quantity": "reverse barrier", "definition": "The energy of saddle 4 less that of the path's end. It's the largest such rise on the way back from the path's end, from a minimum that has the new bond, and before any clearly lower one that lacks it.", "eV": {"r²SCAN+rVV10": 0.25, "rev-vdW-DF2": 0.25, "RPBE": 0.27}, "agreement": "The slab's 2 methods with dispersion span 0.00 eV, or 0% of r²SCAN+rVV10's value.", "zero_point_term_to_add_eV": {"r²SCAN+rVV10": -0.01}}, {"quantity": "largest rise", "definition": "Each method's own largest rise from one state to a later one, between the reactants and the products, among the states that it calculated. In r²SCAN+rVV10 it's from the surface before the step to the products apart.", "eV": {"r²SCAN+rVV10": 6.28, "rev-vdW-DF2": 5.78, "RPBE": 4.38}, "agreement": "The slab's 2 methods with dispersion span 0.50 eV, or 8% of r²SCAN+rVV10's value.", "zero_point_term_to_add_eV": {"r²SCAN+rVV10": -0.04}}, {"quantity": "reaction energy", "definition": "The energy of the products apart less that of the surface before the step. It's negative where the step releases energy. The surface after is the lowest of 3 relaxed forms.", "eV": {"r²SCAN+rVV10": 6.28, "rev-vdW-DF2": 5.78, "RPBE": 4.38}, "agreement": "The slab's 2 methods with dispersion agree on the sign, and span 0.50 eV, or 8% of r²SCAN+rVV10's value. RPBE, without dispersion, has the same sign as r²SCAN+rVV10.", "zero_point_term_to_add_eV": {"r²SCAN+rVV10": -0.04}}, {"quantity": "reaction energy before anything leaves", "definition": "The energy of the path's end less that of the surface before the step. The path's end may not be the adsorbed product's lowest form.", "eV": {"r²SCAN+rVV10": 0.25, "rev-vdW-DF2": 0.14, "RPBE": 0.16}, "agreement": "The slab's 2 methods with dispersion agree on the sign, and span 0.11 eV, or 44% of r²SCAN+rVV10's value. RPBE, without dispersion, has the same sign as r²SCAN+rVV10.", "zero_point_term_to_add_eV": {"r²SCAN+rVV10": -0.01}}, {"quantity": "desorption energy of what leaves", "definition": "The energy of the products apart less that of the path's end. It includes the surface's relaxation afterwards, and no barrier to it was searched for. The path's end may not be the adsorbed product's lowest form.", "eV": {"r²SCAN+rVV10": 6.03, "rev-vdW-DF2": 5.64, "RPBE": 4.22}, "agreement": "The slab's 2 methods with dispersion agree on the sign, and span 0.39 eV, or 6% of r²SCAN+rVV10's value. RPBE, without dispersion, has the same sign as r²SCAN+rVV10.", "zero_point_term_to_add_eV": {"r²SCAN+rVV10": -0.04}}, {"quantity": "reaction energy to the lowest adsorbed product found", "definition": "The energy of the lowest adsorbed product of a separate search, to which no path is given, less that of the surface before the step. In it the adatom is on 4 terrace atoms, and has O at 2.02 Å (on 3 terrace atoms) and Cl at 2.38 Å (on 1 terrace atom).", "eV": {"r²SCAN+rVV10": 0.07, "rev-vdW-DF2": -0.02, "RPBE": -0.14}, "agreement": "The slab's 2 methods with dispersion lie on both sides of zero, and span 0.09 eV. RPBE, without dispersion, has the opposite sign to r²SCAN+rVV10."}, {"quantity": "desorption energy from the lowest adsorbed product found", "definition": "The energy of the products apart less that of this adsorbed product. No barrier to it was searched for.", "eV": {"r²SCAN+rVV10": 6.21, "rev-vdW-DF2": 5.8, "RPBE": 4.52}, "agreement": "The slab's 2 methods with dispersion agree on the sign, and span 0.41 eV, or 7% of r²SCAN+rVV10's value. RPBE, without dispersion, has the same sign as r²SCAN+rVV10."}], "rate_constants": {"about": "log₁₀ of rates in s⁻¹ over one saddle at one site, by harmonic transition-state theory. Each takes its method's energies, and r²SCAN+rVV10's quantum vibrations of the atoms that the zero-point terms cover, with those under 50 cm⁻¹ raised to that. The spread is that of the methods with dispersion. It isn't the whole error, since tunnelling, other paths, anharmonic motion and the other atoms' entropy are left out. None is given where a barrier is too low for the theory, or from a molecule that the method binds by under 3kT. They haven't been checked against measurements, and aren't rates of growth or etching.", "tables": [{"of": "From the surface before the step over saddle 4. The products lie above this saddle, so the whole step can be far slower.", "rates": [{"celsius": 25, "log10_per_second": {"r²SCAN+rVV10": 4.1, "rev-vdW-DF2": 6.0, "RPBE": 5.3}, "spread_in_decades": 1.9}, {"celsius": 250, "log10_per_second": {"r²SCAN+rVV10": 7.7, "rev-vdW-DF2": 8.8, "RPBE": 8.4}, "spread_in_decades": 1.1}, {"celsius": 600, "log10_per_second": {"r²SCAN+rVV10": 9.7, "rev-vdW-DF2": 10.3, "RPBE": 10.1}, "spread_in_decades": 0.6}]}, {"of": "Backwards from the path's end over saddle 4.", "rates": [{"celsius": 25, "log10_per_second": {"r²SCAN+rVV10": 8.2, "rev-vdW-DF2": 8.2, "RPBE": 7.9}, "spread_in_decades": 0.0}, {"celsius": 250, "log10_per_second": {"r²SCAN+rVV10": 10.1, "rev-vdW-DF2": 10.0, "RPBE": 9.8}, "spread_in_decades": 0.1}, {"celsius": 600, "log10_per_second": {"r²SCAN+rVV10": 11.0, "rev-vdW-DF2": 11.0, "RPBE": 10.9}, "spread_in_decades": 0.0}]}]}, "notes": ["In the surface after the step the other adsorbed Cl atoms are in the lowest arrangement that was relaxed for this record, so the energies to the gas include their rearranging.", "rev-vdW-DF2's values are less sure, since the program warned of the leaving gas (changed spin).", "In rev-vdW-DF2 the atoms' moments differ much from r²SCAN+rVV10's in the leaving gas.", "RPBE's values are less sure, since the program warned of the leaving gas (changed spin).", "In RPBE the atoms' moments differ much from r²SCAN+rVV10's in the leaving gas."], "states": {"about": "All of these are r²SCAN+rVV10's, unless a key names another method. An atom's number is its place in the cell, and a bonded neighbour is any atom within about 1.3 times the sum of the covalent radii, which at a saddle can be a mere contact. Energies count from the surface before the step, with any arriving gas far away. An imaginary wavenumber is from DFT's curvature along a direction that the optimiser's model gave, so its size is a lower limit. Atoms' moments are Hirshfeld's. Where a molecule has no bound empty level, its LUMO is a state of its box. A d band's centre is taken from 10 eV below the Fermi level to 5 eV above. The dipole is the whole cell's, and is positive where its positive end is on top.", "in_order": [{"state": "the surface before the step", "is": "a minimum", "energy_eV": 0.0, "lengths_Å": {"Ta65–Cl69": 5.65, "Ta51–Cl69": 2.54, "Ta62–Cl69": 2.54, "Ta63–Cl69": 2.87}, "bonded_neighbours_Å": {"Ta51": "Cl69 2.54, 10 Ta at 2.77 to 3.52", "Ta62": "Cl69 2.54, 10 Ta at 2.76 to 3.52", "Ta63": "Cl67 2.62, Cl69 2.87, 10 Ta at 2.79 to 3.42", "Ta65": "O66 1.91, Ta49 2.50, Ta52 2.81, Ta64 2.96, Ta61 3.11", "Cl69": "Ta51 2.54, Ta62 2.54, Ta50 2.86, Ta63 2.87"}, "bader_charges_e": {"Ta51": 0.08, "Ta62": 0.08, "Ta63": 0.18, "Ta65": 0.4, "Cl69": -0.72}, "work_function_eV": 4.01, "d_band_centres_from_the_fermi_level_eV": {"Ta51": 0.44, "Ta62": 0.46, "Ta63": 0.57, "Ta65": 0.45}, "dipole_e_Å": 0.69}, {"state": "the path's start", "is": "a minimum", "energy_eV": 0.0, "lengths_Å": {"Ta65–Cl69": 5.65, "Ta51–Cl69": 2.54, "Ta62–Cl69": 2.54, "Ta63–Cl69": 2.87}}, {"state": "saddle 1", "is": "a saddle", "energy_eV": 0.26, "lengths_Å": {"Ta65–Cl69": 5.52, "Ta51–Cl69": 2.58, "Ta62–Cl69": 2.55, "Ta63–Cl69": 2.62}, "angles_deg": {"Ta51–Cl69–Ta65": 69, "Ta62–Cl69–Ta65": 127, "Ta63–Cl69–Ta65": 57}, "imaginary_wavenumber_per_cm": 71, "bonded_neighbours_Å": {"Ta51": "Cl69 2.58, 10 Ta at 2.81 to 3.48", "Ta62": "Cl69 2.55, 10 Ta at 2.79 to 3.48", "Ta63": "Cl69 2.62, 10 Ta at 2.78 to 3.48", "Ta65": "O66 1.90, Ta49 2.50, Ta52 2.80, Ta64 2.97, Ta61 3.13", "Cl69": "Ta62 2.55, Ta51 2.58, Ta63 2.62"}, "bader_charges_e": {"Ta51": 0.11, "Ta62": 0.07, "Ta63": 0.1, "Ta65": 0.42, "Cl69": -0.73}, "work_function_eV": 4.04, "dipole_e_Å": 0.67, "other_bonds_since_the_reactants": "Ta63–Cl67 parted"}, {"state": "intermediate 1", "is": "a minimum", "energy_eV": 0.01, "lengths_Å": {"Ta65–Cl69": 5.37, "Ta51–Cl69": 2.61, "Ta62–Cl69": 2.55, "Ta63–Cl69": 2.56}, "other_bonds_since_the_reactants": "Ta51–Cl68 and Ta54–Cl67 formed, and Ta50–Cl69 and Ta63–Cl67 parted"}, {"state": "saddle 2", "is": "a saddle", "energy_eV": 0.35, "lengths_Å": {"Ta65–Cl69": 4.97, "Ta51–Cl69": 2.62, "Ta62–Cl69": 2.56, "Ta63–Cl69": 2.55}, "angles_deg": {"Ta51–Cl69–Ta65": 71, "Ta62–Cl69–Ta65": 132, "Ta63–Cl69–Ta65": 63}, "imaginary_wavenumber_per_cm": 122, "bonded_neighbours_Å": {"Ta51": "Cl69 2.62, Cl68 2.88, 10 Ta at 2.82 to 3.41", "Ta62": "Cl69 2.56, 10 Ta at 2.78 to 3.41", "Ta63": "Cl69 2.55, 10 Ta at 2.79 to 3.45", "Ta65": "O66 1.91, Ta49 2.59, Ta52 2.61, Ta64 3.03", "Cl69": "Ta63 2.55, Ta62 2.56, Ta51 2.62"}, "bader_charges_e": {"Ta51": 0.2, "Ta62": 0.09, "Ta63": 0.13, "Ta65": 0.43, "Cl69": -0.73}, "work_function_eV": 4.0, "dipole_e_Å": 0.69, "other_bonds_since_the_reactants": "Ta51–Cl68 and Ta54–Cl67 formed, and Ta50–Cl69, Ta61–Ta65 and Ta63–Cl67 parted"}, {"state": "intermediate 2", "is": "a minimum", "energy_eV": 0.18, "lengths_Å": {"Ta65–Cl69": 4.72, "Ta51–Cl69": 2.62, "Ta62–Cl69": 2.56, "Ta63–Cl69": 2.55}, "other_bonds_since_the_reactants": "Ta49–O66, Ta51–Cl68 and Ta54–Cl67 formed, and Ta50–Cl69, Ta61–Ta65 and Ta63–Cl67 parted"}, {"state": "saddle 3", "is": "a saddle", "energy_eV": 0.19, "lengths_Å": {"Ta65–Cl69": 4.47, "Ta51–Cl69": 2.62, "Ta62–Cl69": 2.56, "Ta63–Cl69": 2.55}, "angles_deg": {"Ta51–Cl69–Ta65": 72, "Ta62–Cl69–Ta65": 131, "Ta63–Cl69–Ta65": 61}, "imaginary_wavenumber_per_cm": 20, "bonded_neighbours_Å": {"Ta51": "Cl69 2.62, Cl68 2.86, 10 Ta at 2.81 to 3.42", "Ta62": "Cl69 2.56, 10 Ta at 2.79 to 3.42", "Ta63": "Cl69 2.55, 10 Ta at 2.77 to 3.46", "Ta65": "O66 1.92, Ta52 2.54, Ta49 2.77, Ta64 2.81", "Cl69": "Ta63 2.55, Ta62 2.56, Ta51 2.62"}, "bader_charges_e": {"Ta51": 0.22, "Ta62": 0.09, "Ta63": 0.18, "Ta65": 0.37, "Cl69": -0.74}, "moments_muB": {"cell": 0.42, "Ta51": -0.02, "Ta62": 0.0, "Ta63": 0.01, "Ta65": 0.37, "Cl69": 0.0}, "work_function_eV": 3.95, "dipole_e_Å": 0.72, "other_bonds_since_the_reactants": "Ta49–O66, Ta51–Cl68 and Ta54–Cl67 formed, and Ta50–Cl69, Ta61–Ta65 and Ta63–Cl67 parted"}, {"state": "intermediate 3", "is": "a minimum", "energy_eV": 0.18, "lengths_Å": {"Ta65–Cl69": 4.14, "Ta51–Cl69": 2.63, "Ta62–Cl69": 2.55, "Ta63–Cl69": 2.57}, "other_bonds_since_the_reactants": "Ta49–O66, Ta51–Cl68, Ta54–Cl67 and Ta63–Ta65 formed, and Ta50–Cl69, Ta61–Ta65 and Ta63–Cl67 parted"}, {"state": "saddle 4", "is": "a saddle", "energy_eV": 0.5, "lengths_Å": {"Ta65–Cl69": 3.13, "Ta51–Cl69": 2.59, "Ta62–Cl69": 3.23, "Ta63–Cl69": 2.55}, "angles_deg": {"Ta51–Cl69–Ta65": 86, "Ta62–Cl69–Ta65": 130, "Ta63–Cl69–Ta65": 70}, "imaginary_wavenumber_per_cm": 118, "bonded_neighbours_Å": {"Ta51": "Cl69 2.59, Cl68 2.83, 10 Ta at 2.83 to 3.45", "Ta62": "10 Ta at 2.79 to 3.45", "Ta63": "Cl69 2.55, 11 Ta at 2.75 to 3.43", "Ta65": "O66 2.00, Ta52 2.52, Ta64 2.58, Ta49 3.16, Ta63 3.29", "Cl69": "Ta63 2.55, Ta51 2.59"}, "bader_charges_e": {"Ta51": 0.29, "Ta62": -0.06, "Ta63": 0.23, "Ta65": 0.5, "Cl69": -0.75}, "work_function_eV": 4.1, "dipole_e_Å": 0.62, "other_bonds_since_the_reactants": "Ta49–O66, Ta51–Cl68 and Ta54–Cl67 formed, and Ta49–Ta65, Ta50–Cl69, Ta60–Cl70, Ta61–Ta65 and Ta63–Cl67 parted"}, {"state": "the path's end", "is": "a minimum", "energy_eV": 0.25, "lengths_Å": {"Ta65–Cl69": 2.47, "Ta51–Cl69": 2.9, "Ta62–Cl69": 3.98, "Ta63–Cl69": 2.63}, "bonded_neighbours_Å": {"Ta51": "Cl68 2.57, Cl69 2.90, 10 Ta at 2.84 to 3.45", "Ta62": "10 Ta at 2.75 to 3.45", "Ta63": "Cl69 2.63, 11 Ta at 2.79 to 3.39", "Ta65": "O66 2.04, Cl69 2.47, Ta52 2.53, Ta64 2.60, Ta49 3.18, Ta63 3.26", "Cl69": "Ta65 2.47, Ta63 2.63, Ta51 2.90"}, "bader_charges_e": {"Ta51": 0.29, "Ta62": -0.08, "Ta63": 0.17, "Ta65": 0.68, "Cl69": -0.73}, "work_function_eV": 4.16, "dipole_e_Å": 0.58, "other_bonds_since_the_reactants": "Ta49–O66, Ta51–Cl68, Ta54–Cl67, Ta55–Cl67 and Ta63–Ta65 formed, and Ta49–Ta65, Ta50–Cl69, Ta54–Cl68, Ta60–Cl70, Ta61–Ta65 and Ta63–Cl67 parted"}, {"state": "the surface after the step", "is": "a minimum", "bonded_neighbours_Å": {"Ta51": "Cl70 2.52, 10 Ta at 2.77 to 3.53", "Ta62": "Cl70 2.52, 10 Ta at 2.77 to 3.53", "Ta63": "10 Ta at 2.77 to 3.30, Cl70 2.82"}, "bader_charges_e": {"Ta51": 0.09, "Ta62": 0.09, "Ta63": 0.03}, "work_function_eV": 4.57, "dipole_e_Å": 0.32}, {"state": "the leaving gas", "is": "a molecule of TaOCl", "lengths_Å": {"Ta65–Cl69": 2.29}, "bonded_neighbours_Å": {"Ta65": "O66 1.70, Cl69 2.29", "Cl69": "Ta65 2.29"}, "bader_charges_e": {"Ta65": 1.55, "Cl69": -0.62}, "moments_muB": {"molecule": 2.0, "Ta65": 1.97}, "homo_lumo_gap_eV": {"r²SCAN+rVV10": 1.4}}]}, "structures": {"about": "Positions in Å of the reacting groups and the atoms that hold them, with the vacuum along +z. The minima and saddles are r²SCAN+rVV10's. The slab is periodic in its plane, so two bonded atoms may be printed a cell apart.", "the path's start": "Ta49 3.92 5.51 12.71; Ta50 6.58 -2.69 13.02; Ta51 5.75 0.11 12.90; Ta52 4.67 2.69 12.95; Ta61 1.07 5.40 13.00; Ta62 3.75 -2.79 12.91; Ta63 2.91 0.03 13.01; Ta64 1.85 2.61 12.90; Ta65 3.33 4.30 14.82; O66 1.48 3.95 14.49; Cl69 4.75 -1.33 14.74", "saddle 1": "Ta49 3.93 5.51 12.70; Ta50 6.59 -2.71 12.98; Ta51 5.73 0.07 12.97; Ta52 4.67 2.68 12.93; Ta61 1.07 5.41 13.02; Ta62 3.74 -2.79 12.94; Ta63 2.92 0.05 12.94; Ta64 1.82 2.62 12.93; Ta65 3.38 4.30 14.82; O66 1.53 3.97 14.52; Cl69 4.35 -1.14 14.79", "saddle 2": "Ta49 3.94 5.46 12.81; Ta50 6.57 -2.76 12.86; Ta51 5.76 0.01 13.03; Ta52 4.70 2.61 12.85; Ta61 0.99 5.47 12.97; Ta62 3.73 -2.72 12.99; Ta63 2.88 0.09 12.92; Ta64 1.85 2.69 12.96; Ta65 3.81 3.95 14.91; O66 1.99 4.23 14.41; Cl69 4.16 -1.01 14.83", "saddle 3": "Ta49 3.85 5.36 12.93; Ta50 6.58 -2.79 12.85; Ta51 5.78 0.01 13.03; Ta52 4.78 2.63 12.78; Ta61 0.94 5.44 12.95; Ta62 3.73 -2.72 12.99; Ta63 2.89 0.11 12.94; Ta64 1.88 2.69 12.93; Ta65 3.70 3.43 14.93; O66 2.23 4.47 14.27; Cl69 4.19 -1.01 14.84", "saddle 4": "Ta49 3.81 5.32 13.01; Ta50 6.58 -2.80 12.88; Ta51 5.75 0.09 13.05; Ta52 4.86 2.76 12.70; Ta61 0.96 5.41 12.99; Ta62 3.74 -2.72 12.99; Ta63 2.85 0.12 12.93; Ta64 1.82 2.67 12.84; Ta65 3.48 2.75 14.81; O66 2.35 4.31 14.29; Cl69 4.17 -0.29 15.07", "the path's end": "Ta49 3.78 5.35 13.00; Ta50 6.58 -2.75 12.95; Ta51 5.71 0.12 13.05; Ta52 4.87 2.81 12.67; Ta61 0.94 5.40 12.99; Ta62 3.73 -2.70 12.89; Ta63 2.86 0.11 13.01; Ta64 1.82 2.69 12.84; Ta65 3.52 2.75 14.81; O66 2.34 4.32 14.27; Cl69 3.99 0.39 15.38"}, "notes_on_the_results": {"doubts": ["By intermediate 1, Ta54–Cl67 formed too. The equation doesn't show that, and the energies include it."]}, "run_times": ["search for an adatom's site with the learned potential PET-MAD and D3(BJ), 2 runs (70 atoms): 370 to 406 s each on 16 vCPUs (AMD EPYC).", "r²SCAN+rVV10 relaxation, with the learned potential PET-MAD choosing the steps, 13 runs (67 to 70 atoms): 288 to 1,429 s each on 16 vCPUs (AMD EPYC, AMD EPYC 9755, Intel Xeon).", "r²SCAN+rVV10 single point, with a search for lower electronic states, 22 runs (67 to 70 atoms): 1,490 to 5,172 s each on 16 vCPUs (AMD EPYC, AMD EPYC 9755, Intel Xeon, Intel Xeon 6975P-C, Intel Xeon Platinum 8259CL, Intel Xeon Platinum 8488C).", "r²SCAN+rVV10 relaxations of a molecule in the DFT code, from several shapes and spins (3 atoms): 331 s on 8 vCPUs (AMD EPYC).", "starts for a second search with the learned potential PET-MAD and D3(BJ), 2 runs (70 atoms): 126 to 129 s each on 8 vCPUs (AMD EPYC).", "searches for saddles and their ends with a learned potential, and not DFT, 7 runs (70 atoms): 5 to 118 s each on one shared H100.", "single points on a second search's paths with the learned potential PET-MAD and D3(BJ), 2 runs (70 atoms): 30 to 31 s each on 4 vCPUs (Intel Xeon).", "search for the step's paths with the learned potential PET-MAD and D3(BJ), 2 runs (70 atoms): 229 to 607 s each on 16 vCPUs (Intel Xeon).", "r²SCAN+rVV10 search for saddles and their ends in the DFT code, with the learned potential PET-MAD choosing the steps, 2 runs (70 atoms): 3,644 to 11,589 s each on 16 vCPUs (AMD EPYC, AMD EPYC 9755).", "relaxations with the learned potential PET-MAD and D3(BJ) (67 atoms): 178 s on 8 vCPUs (Intel Xeon).", "r²SCAN+rVV10 relaxation of a molecule in the DFT code, with the learned potential PET-MAD choosing the steps, 2 runs (3 atoms): 141 to 410 s each on 8 vCPUs (Intel Xeon).", "r²SCAN+rVV10 single point of a molecule in the DFT code, with a search for lower electronic states, 2 runs (3 atoms): 134 to 196 s each on 8 vCPUs (Intel Xeon).", "rev-vdW-DF2 single point of a molecule in the DFT code, with a search for lower electronic states (3 atoms): 64 s on 8 vCPUs (Intel Xeon).", "RPBE single point of a molecule in the DFT code, with a search for lower electronic states (3 atoms): 82 s on 8 vCPUs (Intel Xeon).", "rev-vdW-DF2 single point, with a search for lower electronic states, 2 runs (70 atoms): 1,256 to 1,767 s each on 16 vCPUs (AMD EPYC 9755, Intel Xeon).", "RPBE single point, with a search for lower electronic states, 2 runs (70 atoms): 686 to 891 s each on 16 vCPUs (Intel Xeon, Intel Xeon 6975P-C).", "rev-vdW-DF2 single points on 3 structures in the DFT code, with a search for lower electronic states (70 atoms): 3,191 s on 16 vCPUs (Intel Xeon).", "RPBE single points on 3 structures in the DFT code, with a search for lower electronic states (70 atoms): 1,904 s on 16 vCPUs (AMD EPYC).", "r²SCAN+rVV10 force constants by finite differences in the DFT code, 7 runs (67 to 70 atoms): 1,979 to 6,568 s each on 16 vCPUs (AMD EPYC, AMD EPYC 9755, Intel Xeon, Intel Xeon 6975P-C).", "r²SCAN+rVV10 force constants by finite differences in the DFT code (3 atoms): 489 s on 8 vCPUs (Intel Xeon).", "search for paths from an adatom's other sides with the learned potential PET-MAD and D3(BJ) (70 atoms): 765 s on 16 vCPUs (AMD EPYC).", "relaxations with a learned potential, and not DFT (70 atoms): 1 s on one shared H100.", "r²SCAN+rVV10 rough relaxation of a proposed saddle across its mode in the DFT code, with the learned potential PET-MAD choosing the steps, 4 runs (70 atoms): 283 to 338 s each on 16 vCPUs (AMD EPYC 9755).", "r²SCAN+rVV10 rough relaxation of a proposed minimum in the DFT code, with the learned potential PET-MAD choosing the steps, 3 runs (70 atoms): 315 to 399 s each on 16 vCPUs (AMD EPYC 9755).", "a run of the DFT code that needed more memory (70 atoms): 2,865 s on 16 vCPUs (AMD EPYC 9755).", "r²SCAN+rVV10 single point, with a search for lower electronic states (70 atoms): 2,216 s on 32 vCPUs (AMD EPYC 9755).", "rev-vdW-DF2 single points on 6 structures in the DFT code, with a search for lower electronic states (70 atoms): 4,630 s on 32 vCPUs (AMD EPYC 9755).", "RPBE single points on 6 structures in the DFT code, with a search for lower electronic states (70 atoms): 4,118 s on 32 vCPUs (AMD EPYC 9755)."]}